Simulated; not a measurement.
{"formula": "Y4Rh7As6", "space_group": "Im-3m", "property": "orbital make-up of the electronic states", "method": {"name": "r²SCAN, with Löwdin's projections of the states", "program": "our DFT code", "known_error": "In our tests on 61 crystals, our DFT code and VASP agreed within 0.05 eV on a centre and 1 point on a share nine times in ten, but another choice of orbitals often changes a share by 10 to 60% of itself, and typically moves a centre by 0.1 eV, or by 0.3 for an early metal's d and 0.7 for a metal's p."}, "notes": ["Our DFT code projects the states on free atoms' orbitals, made orthogonal by Löwdin's method, and our own script averages over energy, so counts and shares are approximate.", "A shell's centre is the mean energy of the middle 80% of its filled states, over all its element's atoms, and its marks are the means around their 10% and 90% points. Its count includes its share of the bonds, so a formally empty shell has one too.", "Energies are from the Fermi level, and states are counted down to −12 eV, or −17 for Y 4d, As 4s and As 4p. A shell may have gaps between its marks, so its centre is a mean and needn't be a level. Weight in a distant band can pull a mark far out, and the centre too.", "Densities of states are of both spins, and are converged to about 5%, except beside narrow peaks and in dips. Those at the Fermi level are averaged over about 0.1 eV, so beside a steep edge they take in its tail.", "The rest of the states lies in shells that aren't named, such as most elements' outer s, or in no orbital, as between the atoms. Most metals' empty p shells aren't projected on, so their neighbours' counts and shares take in part of that weight.", "The d shell of Y is wide enough to take in part of the neighbours' states, so its weight in the filled states and at the Fermi level can be too high."], "values": {"filled_shells": {"Y 4d": {"electrons_per_atom": 2.1, "centre_eV": -3.57, "lower_mark_eV": null, "upper_mark_eV": -0.8}, "Rh 4d": {"electrons_per_atom": 8.3, "centre_eV": -3.06, "lower_mark_eV": -5.3, "upper_mark_eV": -1.3}, "As 4s": {"electrons_per_atom": 1.5, "centre_eV": -12.21, "lower_mark_eV": -13.2, "upper_mark_eV": -7.8}, "As 4p": {"electrons_per_atom": 3.5, "centre_eV": -4.5, "lower_mark_eV": -6.3, "upper_mark_eV": -1.6}}, "states_at_the_fermi_level_per_eV_per_atom": 0.4, "mean_states_per_eV_per_atom_in_ranges_from_the_fermi_level": {"−1.5 to 0 eV": 0.42, "−0.3 to 0 eV": 0.34, "0 to 0.3 eV": 0.47, "0 to 1.5 eV": 0.48}, "shares_at_the_fermi_level_percent": {"Rh 4d": 57, "As 4p": 21, "Y 4d": 15, "As 4s": 4, "the rest": 4}, "states_at_the_fermi_level_per_eV_per_atom_of_its_element": {"Y 4d": 0.26, "Rh 4d": 0.56, "As 4s": 0.046, "As 4p": 0.24}}, "structure": {"cell": {"a": 8.362}, "sites": [["Y", "8c", 0.25, 0.25, 0.25], ["Rh", "2a", 0, 0, 0], ["Rh", "12d", 0.25, 0, 0.5], ["As", "12e", 0.3203, 0, 0]], "relaxed_in": "r²SCAN", "starting_structure": "a calculated one from the Alexandria database"}, "ground_state": {"method": "r²SCAN", "program": "our DFT code", "energy_above_hull_meV_per_atom": 8, "magnetic_order": "none"}, "notes_on_the_results": {"notes": ["Part of Y 4d lies far down, among the s bands, which pull its lower mark down to −9.0 eV, so that isn't given as a value.", "Within 1.5 eV of the Fermi level the density of states, per eV and atom and averaged over about 0.1 eV, is highest (0.75) at −1.25 eV. It stays above half of that from −1.43 to −1.07 eV. Within 1.5 eV of the Fermi level it is lowest (0.28) at −1.00 eV."]}, "run_times": {"this_property": ["Our DFT code, r²SCAN single point with density of states (17 atoms, 6×6×6 k-mesh, 11×11×11 k-mesh for the density of states): 22 s on 16 vCPUs (AMD EPYC)."]}}